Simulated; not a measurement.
{"formula": "MgTiNb", "space_group": "P4/nmm", "property": "Bader charges", "method": {"name": "r²SCAN, with Bader's analysis of the density", "program": "our DFT code", "known_error": "In our tests on over 100 crystals, our DFT code's and VASP's mean charges of an element differed by 0.01 e in the median, and by about 0.3 e at most, in perchlorates, where our DFT code's match a calculation with all the electrons."}, "notes": ["A Bader charge is not an oxidation state: in a salt it's usually smaller, and in an alloy it also counts how the atoms share the space.", "Our own script averages the atoms' charges, and gives any maximum of the density on a bond between two like atoms of a non-metal or metalloid to those atoms.", "Electrons between the atoms, as in an electride, count as an atom's unless the density has a maximum there."], "structure": {"origin_choice": 2, "cell": {"a": 3.307, "c": 10.558}, "sites": [["Mg", "2c", 0.25, 0.25, 0.0944], ["Ti", "2c", 0.25, 0.25, 0.7192], ["Nb", "2c", 0.25, 0.25, 0.4248]], "relaxed_in": "r²SCAN", "starting_structure": "a calculated one from the Alexandria database"}, "values": {"mean_charges_e": {"Mg": 0.68, "Ti": 0.25, "Nb": -0.93}, "mean_basin_volumes_Å3": {"Mg": 14.6, "Ti": 18.7, "Nb": 24.4}}, "ground_state": {"method": "r²SCAN", "program": "our DFT code", "energy_above_hull_meV_per_atom": 53, "magnetic_order": "none"}, "run_times": {"this_property": ["Our DFT code, r²SCAN single point with Bader charges (6 atoms, 726 k-points): 33 s on 4 vCPUs (AMD EPYC)."]}}